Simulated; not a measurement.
{"formula": "Mg6MnRh5", "space_group": "Cmmm", "property": "orbital make-up of the electronic states", "method": {"name": "r²SCAN, with Löwdin's projections of the states", "program": "our DFT code", "known_error": "In our tests on 61 crystals, our DFT code and VASP agreed within 0.05 eV on a centre and 1 point on a share nine times in ten, but another choice of orbitals often changes a share by 10 to 60% of itself, and typically moves a centre by 0.1 eV, or by 0.3 for an early metal's d and 0.7 for a metal's p."}, "notes": ["Our DFT code projects the states on free atoms' orbitals, made orthogonal by Löwdin's method, and our own script averages over energy, so counts and shares are approximate.", "A shell's centre is the mean energy of the middle 80% of its filled states, over all its element's atoms, and its marks are the means around their 10% and 90% points. Its count includes its share of the bonds, so a formally empty shell has one too.", "Energies are from the Fermi level, and states are counted down to −12 eV. A shell may have gaps between its marks, so its centre is a mean and needn't be a level. Weight in a distant band can pull a mark far out, and the centre too.", "Densities of states are of both spins, and are converged to about 5%, except beside narrow peaks and in dips. Those at the Fermi level are averaged over about 0.1 eV, so beside a steep edge they take in its tail.", "The remaining notes are on the crystal's structure and ground state.", "r²SCAN can give a metal moments that are too large, or that the real one lacks, and can choose the wrong order."], "caution": "Some of these results are doubtful; see the notes after them.", "values": {"filled_shells": {"Mn 3d": {"electrons_per_atom": 5.6, "centre_eV": -3.38, "lower_mark_eV": -4.2, "upper_mark_eV": -1.5}, "Rh 4d": {"electrons_per_atom": 8.9, "centre_eV": -1.87, "lower_mark_eV": -3.4, "upper_mark_eV": -0.8}}, "states_at_the_fermi_level_per_eV_per_atom": 0.33, "mean_states_per_eV_per_atom_in_ranges_from_the_fermi_level": {"−1.5 to 0 eV": 1.21, "−0.3 to 0 eV": 0.37, "0 to 0.3 eV": 0.35, "0 to 1.5 eV": 0.34}, "shares_at_the_fermi_level_percent": {"Rh 4d": 44, "Mn 3d": 7, "the rest": 49}, "states_at_the_fermi_level_per_eV_per_atom_of_its_element": {"Mn 3d": 0.28, "Rh 4d": 0.35}}, "structure": {"cell": {"a": 4.385, "b": 13.251, "c": 6.259}, "sites": [["Mg", "4k", 0, 0, 0.2676], ["Mg", "8n", 0, 0.3262, 0.2556], ["Mn", "2b", 0.5, 0, 0], ["Rh", "2c", 0.5, 0, 0.5], ["Rh", "4i", 0, 0.1551, 0], ["Rh", "4j", 0, 0.1642, 0.5]], "relaxed_in": "r²SCAN", "starting_structure": "a calculated one from the Alexandria database"}, "ground_state": {"method": "r²SCAN", "program": "our DFT code", "energy_above_hull_meV_per_atom": 13, "magnetic_order": "antiferromagnetic"}, "notes_on_the_results": {"notes": ["Within 1.5 eV of the Fermi level the density of states, per eV and atom and averaged over about 0.1 eV, is highest (2.00) at −1.20 eV. Within 1.5 eV of the Fermi level it is lowest (0.25) at +1.00 eV.", "The rest of the states lies in shells that aren't named, such as most elements' outer s, or in no orbital, as between the atoms. At the Fermi level it is so large that the named shells are a poor description. Most metals' empty p shells aren't projected on, so their neighbours' counts and shares take in part of that weight."]}, "run_times": {"this_property": ["Our DFT code, r²SCAN single point with density of states (24 atoms, 9×9×9 k-mesh, 16×16×16 k-mesh for the density of states, spin-polarised): 5.3 min on 16 vCPUs (AMD EPYC)."]}}